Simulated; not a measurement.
{"fragment": "CH2CHCH", "formula": "C3H4", "face": "Pt(111)", "about": "Part of a network of reactions for the thermal atomic layer deposition of Pt on itself. The slab was cut from the crystal at rev-vdW-DF2's lattice (a = 3.954 Å), and is 6.8 Å thick, with its lowest 50% of atoms held. In rev-vdW-DF2's tests of this slab with Cl, CO and an adatom, a finer k-mesh than the energies' moved an energy of adsorption by up to 0.02 eV (1.5%), a wider cell (where the site was the same) by 0.03 eV (1.7%), and more held layers by 0.04 eV (2.7%), where the percentages are of those energies' mean size.", "method": "Plane-wave PAW DFT. rev-vdW-DF2 made the structures and vibrations, from starts that learned potentials proposed, and r²SCAN+rVV10, optB88-vdW and RPBE are single points on those structures. optB88-vdW is close kin to rev-vdW-DF2, so their agreement shows little, and RPBE has no dispersion, so it binds large fragments too weakly. A star marks what is adsorbed. Each fragment is alone in its cell on a clean face, where a film that grows is crowded and rough. Energies are electronic, with no zero-point energy unless they say so. The slab is Pt76, with its lowest 38 atoms held, in a cell of 1.29 nm² by 22.5 Å, with a dipole correction. Its k-mesh is 2×2 shifted for structures and 3×3 shifted for energies, which are extrapolated from a Gaussian smearing of 0.2 eV. Each energy had a search for lower electronic states. rev-vdW-DF2's also tested for a magnet, and the other methods have spin only where it found one. Free molecules and solids were relaxed in rev-vdW-DF2 too, in cells and meshes of their own, and each method has one cutoff for them and the slab. Atoms count as bonded within 1.22 times the sum of their covalent radii plus 0.1 Å, and hollows of different stacking aren't told apart. Wavenumbers are with the slab held still, so by the reduced mass the stretch of a bond to one of its atoms is too low, by up to about half where that atom is much the lighter.", "search": "The learned potential PET-MAD relaxed 112 starts, which were made by docking it at random sites. It then tried 64 changes to the lowest. Another learned potential relaxed 144 more starts. DFT relaxed 3 of the proposed structures.", "known_errors": ["Against 9 binding energies of H, O and small molecules on Ru, Rh and Ir, derived from measurements, the mean absolute error was 0.33 eV (29% of the mean size) in rev-vdW-DF2, 0.49 (43%) in r²SCAN+rVV10, 0.33 (29%) in optB88-vdW and 0.29 (25%) in RPBE. In rev-vdW-DF2, all of them were too strong. RPBE's error is mostly that of NH₃ and two alkanes, which it binds too weakly or not at all. In rev-vdW-DF2, 7 differences between them of over 0.2 eV (0.61 on average) were 25% off, and 100% had the right sign. So rev-vdW-DF2 missed our pass mark (0.2 eV and 25%, with differences under 50% off and 85% right in sign). Trends between faces are barely tested. No measured case had a halogen, a precursor or a large ligand, or was on Mo or a compound.", "A random 75 early fragments were searched again, about three times as hard and from another seed. In rev-vdW-DF2 that found a state over 0.1 eV lower (3% of a mean formation energy) in 6 of them, by at most 0.8 eV. The larger ones among them had had about 50 to 65 starts on PET-MAD, where later ones have 112."], "first_starts_that_became_something_else_on_PET-MAD": {"cyclo[CH2CHCH]*": 1}, "formation_energy_eV": {"reaction": "3 CH4(g) → CH2CHCH* + 4 H2(g)", "rev-vdW-DF2": 2.22, "r²SCAN+rVV10": 2.31, "optB88-vdW": 2.3, "RPBE": 3.48, "range": "1.26 eV, 49% of their mean size (0.09 eV without RPBE)", "signs": "agree"}, "in_rev-vdW-DF2": {"bonded": "C to 2 Pt; C to 1 Pt (×2)", "bonds_to_the_slab_Å": {"C1–Pt(s)": [2.03, 2.1], "C3–Pt(s)": [2.11], "C5–Pt(s)": [2.12]}, "own_bonds_Å": {"C1–H2": 1.1, "C1–C3": 1.48, "C3–H4": 1.1, "C3–C5": 1.5, "C5–H6": 1.1, "C5–H7": 1.1}, "bader_charge_e": -0.0, "bader_charges_e": {"C1": -0.15, "H2": 0.08, "C3": -0.04, "H4": 0.06, "C5": -0.05, "H6": 0.05, "H7": 0.04}, "work_function_eV": {"clean": 5.95, "with_it": 5.35}, "d_band_centre_of_the_bonded_atoms_when_clean_eV": -2.18, "largest_move_of_a_slab_atom_Å": 0.21, "wavenumbers_cm-1": "185 211 321 444 500 535 563 698 724 853 895 1017 1043 1051 1111 1255 1389 2943 2947 2954 3036", "poses_and_their_eV_above_it_on_the_structures_mesh": [["C to 2 Pt; C to 1 Pt (×2)", 0.0], ["C to 2 Pt; C to 1 Pt (×2)", 0.1], ["C to 2 Pt; C to 1 Pt (×2)", 0.13]], "structure_Å": "C1 0.00 0.00 1.60; H2 0.56 -0.50 2.41; C3 -1.06 0.97 1.94; H4 -0.78 1.78 2.64; C5 -2.45 0.44 2.11; H6 -2.50 -0.57 2.54; H7 -3.12 1.14 2.62; Pt(s) -0.68 -1.16 0.07; Pt(s) 1.42 0.64 0.20; Pt(s) -1.10 1.86 0.03; Pt(s) -3.25 0.11 0.17"}, "run_times": ["a search for a fragment's poses with the learned potential PET-MAD (83 atoms): 351 s on 16 vCPUs (AMD EPYC).", "relaxations with a learned potential, and not DFT (83 atoms): 15 s on one shared H100.", "rev-vdW-DF2 relaxation of a slab, 4 runs (76 to 83 atoms): 85 to 197 s each on 16 vCPUs (AMD EPYC, Intel Xeon).", "rev-vdW-DF2 single point on a slab, with a search for lower electronic states, 3 runs (76 to 83 atoms): 46 to 799 s each on 16 vCPUs (AMD EPYC, Intel Xeon).", "r²SCAN+rVV10 single point on a slab, with a search for lower electronic states, 2 runs (76 to 83 atoms): 194 to 208 s each on 16 vCPUs (AMD EPYC).", "optB88-vdW single point on a slab, with a search for lower electronic states, 2 runs (76 to 83 atoms): 71 to 160 s each on 16 vCPUs (AMD EPYC, Intel Xeon).", "RPBE single point on a slab, with a search for lower electronic states, 2 runs (76 to 83 atoms): 76 to 78 s each on 16 vCPUs (AMD EPYC).", "rev-vdW-DF2 force constants of an adsorbate by finite differences in the DFT code, 2 runs (83 atoms): 411 to 1,013 s each on 16 vCPUs (AMD EPYC, Intel Xeon)."]}